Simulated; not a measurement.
{"formula": "BaGeTe2", "space_group": "C2/c", "property": "phonon spectrum", "method": {"name": "harmonic phonons by finite displacements in r²SCAN+rVV10", "program": "Our DFT code for the forces and phonopy 4.13 for the interpolation, with our own scripts for the force constants and sums", "known_error": "In our tests of r²SCAN, 11 of 136 crystals with a measured structure had an imaginary mode, and in 7 crystals whose lowest mode was at 20i to 73i cm⁻¹, VASP's lay within 9 cm⁻¹ of it."}, "notes": ["The LO–TO splitting is from Born charges and ε∞ found by perturbation theory in our DFT code with r²SCAN.", "The optical frequencies at Γ are without the shift of the longitudinal modes.", "The zone's boundary is listed only where a wave doubles the cell.", "A negative frequency is an imaginary one.", "Wavevectors q are in the reciprocal axes of the conventional cell. After ≡ comes the shortest equivalent one.", "The values leave out spin–orbit coupling.", "The remaining notes are on the crystal's structure and ground state.", "The gap in r²SCAN+rVV10 is typically 20 to 30% too narrow, by our tests."], "caution": "Some of these results are doubtful; see the notes after them.", "values": {"has_imaginary_modes": null, "highest_frequency_cm-1": 177, "optical_frequencies_at_gamma_cm-1": [17, 27, 37, 40, 56, 60, 61, 69, 75, 85, 88, 95, 102, 118, 120, 126, 127, 156, 156, 157, 164], "highest_longitudinal_frequency_at_gamma_cm-1": 177, "frequencies_at_zone_boundary_cm-1": {"q = (1/2, 1/2, 1/2)": [-3, 30, 34, 35, 47, 50, 54, 54, 70, 73, 76, 77, 92, 100, 104, 106, 113, 114, 124, 124, 155, 160, 165, 170], "q = (1, 0, 0) ≡ (0, 1, 0)": [17, 24, 36, 42, 50, 54, 62, 67, 81, 85, 88, 90, 94, 94, 100, 100, 106, 108, 114, 114, 158, 167, 168, 169], "q = (0, 0, 1/2)": [18, 18, 27, 27, 30, 30, 48, 48, 60, 60, 67, 67, 91, 91, 115, 115, 118, 118, 127, 127, 155, 155, 164, 164], "q = (1/2, 1/2, 0)": [19, 21, 25, 43, 47, 49, 52, 58, 66, 67, 82, 87, 91, 93, 100, 106, 109, 118, 122, 125, 154, 161, 164, 171], "q = (1, 0, 1/2)": [31, 31, 42, 42, 45, 45, 64, 64, 81, 81, 88, 88, 93, 93, 100, 100, 111, 111, 118, 118, 163, 163, 168, 168]}, "dispersion_cm-1": {"(ζ, 0, 0)": {"ζ = 0": [0, 0, 0, 26, 27, 37, 40, 56, 60, 61, 69, 76, 88, 95, 95, 102, 120, 126, 126, 127, 156, 157, 164, 173], "ζ = 1/4*": [18, 20, 29, 34, 37, 40, 41, 53, 61, 67, 70, 72, 88, 89, 102, 104, 118, 124, 125, 126, 156, 159, 164, 172], "ζ = 1/2*": [22, 31, 43, 44, 47, 50, 54, 57, 66, 67, 71, 79, 89, 89, 100, 107, 115, 120, 121, 124, 155, 162, 164, 170], "ζ = 3/4*": [20, 34, 35, 42, 49, 57, 60, 65, 74, 80, 84, 85, 89, 91, 100, 103, 111, 115, 115, 118, 157, 165, 167, 169], "ζ = 1": [17, 24, 36, 42, 50, 54, 62, 67, 81, 85, 88, 90, 94, 94, 100, 100, 106, 108, 114, 114, 158, 167, 168, 169]}, "(0, ζ, 0)": {"ζ = 0": [0, 0, 0, 17, 27, 37, 40, 60, 61, 63, 69, 75, 85, 89, 95, 102, 118, 120, 127, 134, 156, 156, 157, 172], "ζ = 1/4*": [6, 12, 22, 24, 36, 40, 42, 60, 62, 66, 69, 77, 86, 89, 95, 102, 116, 119, 126, 133, 157, 158, 159, 172], "ζ = 1/2*": [12, 16, 36, 38, 41, 49, 53, 59, 69, 70, 76, 80, 89, 90, 96, 100, 112, 115, 122, 130, 157, 162, 163, 170], "ζ = 3/4*": [16, 21, 37, 41, 50, 52, 59, 66, 74, 82, 84, 86, 92, 93, 98, 100, 105, 110, 116, 123, 158, 165, 167, 168], "ζ = 1": [17, 24, 36, 42, 50, 54, 62, 67, 81, 85, 88, 90, 94, 94, 100, 100, 106, 108, 114, 114, 158, 167, 168, 169]}, "(0, 0, ζ)": {"ζ = 0": [0, 0, 0, 21, 27, 37, 40, 56, 60, 61, 69, 81, 88, 95, 102, 117, 120, 126, 127, 146, 156, 157, 157, 164], "ζ = 1/8*": [3, 7, 21, 26, 28, 36, 40, 56, 61, 61, 73, 77, 84, 93, 104, 117, 120, 126, 127, 144, 155, 157, 159, 164], "ζ = 1/4*": [11, 13, 22, 28, 34, 37, 48, 56, 60, 62, 67, 70, 86, 89, 104, 117, 120, 126, 126, 138, 155, 156, 161, 165], "ζ = 3/8*": [16, 17, 25, 27, 31, 34, 52, 55, 58, 59, 66, 66, 86, 95, 105, 118, 119, 124, 126, 130, 154, 155, 163, 165], "ζ = 1/2": [18, 18, 27, 27, 30, 30, 48, 48, 60, 60, 67, 67, 91, 91, 115, 115, 118, 118, 127, 127, 155, 155, 164, 164]}}, "density_of_states": {"bin_width_cm-1": 10, "percent_of_modes": [0, 2, 6, 8, 7, 7, 8, 6, 8, 6, 8, 8, 8, 1, 0, 5, 10, 1], "percent_imaginary": "<0.1"}, "mean_frequency_cm-1": null, "zero_point_energy_meV_per_atom": null, "vibrational_entropy_J_per_K_mol_atoms": null, "isochoric_heat_capacity_J_per_K_mol_atoms": null}, "structure": {"cell": {"a": 9.055, "b": 10.294, "c": 7.645, "beta": 121.36}, "sites": [["Ba", "4e", 0, 0.1373, 0.25], ["Ge", "4e", 0, 0.5649, 0.25], ["Te", "8f", 0.223, 0.396, 0.2202]], "relaxed_in": "r²SCAN+rVV10", "starting_structure": "a calculated one from the Alexandria database"}, "ground_state": {"method": "r²SCAN+rVV10", "program": "our DFT code", "energy_above_hull_meV_per_atom": 141, "magnetic_order": "none"}, "notes_on_the_results": {"notes": ["The force constants are from frozen waves at 6 distinct wavevectors, on a superlattice that is at least 13 Å across. One more wave was calculated, where the interpolation was imaginary. One further wave was calculated apart, and the interpolation doesn't use it.", "It isn't settled whether any mode is imaginary. The lowest calculated mode is 3i cm⁻¹ at q = (1/2, 1/2, 1/2). That mode's stiffness is within the calculation's noise of zero. It has 48% of its kinetic energy on Te, 41% on Ba and 11% on Ge.", "The sums over the modes don't count as values, since they need every mode to be real, which is in doubt. With every imaginary mode taken as a real one of the same size, the sums over the zone give a mean frequency of 89 cm⁻¹, a zero-point energy of 16.5 meV per atom, and at 298 K an entropy of 50.3 and a heat capacity of 24.5 J/(K·mol of atoms). The lowest gap in the spectrum runs from 146 to 153 cm⁻¹.", "The dispersion's lines are in the reciprocal axes of the conventional cell, and run from Γ up to the wave that doubles the primitive cell. A point with * is interpolated, which is least sure for the lowest branches, and can make a real mode imaginary. At ζ = 0 the longitudinal modes have their shift for that direction. Here the interpolation may well make the lowest modes too soft."]}, "run_times": {"this_property": ["Our DFT code, r²SCAN+rVV10 single point, 2 runs (8 atoms): 19 s (90 k-points) and 29 s (96 k-points) on 4 vCPUs (Intel Xeon).", "Our DFT code, r²SCAN+rVV10 single point, 88 runs: from 7 s (8 atoms, 96 k-points) to 2.5 min (64 atoms, 15 k-points) on 16 vCPUs, summing to 48 min.", "Our DFT code, r²SCAN DFPT permittivity and Born charges with their ground state (8 atoms, 48 k-points, 160-point k-mesh for the density and further k-points of its own for the field's response): 67 s on 16 vCPUs (Intel Xeon).", "phonopy, phonon spectrum and thermal properties from given force constants (8 atoms): 2 s on 4 vCPUs (Intel Xeon).", "phonopy, phonon density of states from given force constants (8 atoms): 1 s on 4 vCPUs (Intel Xeon).", "phonopy, phonon dispersion from given force constants (8 atoms): 2 s on 4 vCPUs (Intel Xeon).", "Together these used 13 vCPU-hours."]}}